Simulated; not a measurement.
{"formula": "C13H10CdCl2N6", "space_group": "P-1", "property": "relaxed structure and formation energy", "method": {"name": "r²SCAN+rVV10", "program": "dft", "known_error": "On molecular and organic crystals with hydrogen in our tests, none with a Hubbard U, it put 14 formation energies 0.1 eV per atom below their measured enthalpies, and made volumes 5% too small, on average. Its competing phases and elements may have used any of our builds. Put on one zero, their energies agreed within 0.13 meV per atom in nine of ten, but about one magnetic run in fifty ended in another state."}, "notes": ["The hull is built from a list of measured and predicted phases of these elements, in the same method. Most of those were relaxed by a learned potential and then loosely by DFT, which in a few left the potential's cell as it was.", "The formation energy leaves out zero-point energy, which matters with so much hydrogen, and in our tests those of compounds rich in N–H bonds lay 0.06 to 0.19 eV per atom below their measured enthalpies.", "The cohesive energy is relative to free atoms, and not to free molecules.", "An organic compound can lie far above the hull and still keep, since its bonds change only over high barriers.", "The groups are judged by their atoms' distances, and leave out bonds to metals.", "A label such as C1 counts that element's sites, in the structure's order.", "The formation energy is relative to hcp Cd, graphite, N₂ molecules, H₂ molecules and Cl₂ molecules.", "Our list of phases has no other structure of this formula, so none was compared.", "In a crystal of molecules, the gap in r²SCAN+rVV10 was typically 35 to 45% narrower than by G₀W₀ in our tests."], "values": {"formation_energy_eV_per_atom": -0.144, "energy_above_hull_meV_per_atom": 182, "cohesive_energy_eV_per_atom": 5.03, "band_gap_eV": 2.88, "gap_is_direct": false, "least_direct_gap_eV": 2.92, "density_g_per_cm3": 2.0, "volume_Å3_per_atom": 11.23, "magnetic_order": "none", "covalent_groups_of_non_metals_per_formula_unit": {"C13H10N6": 1}, "dimensions_of_bonding": 0, "is_polar": false, "nearest_neighbours_Å": {"N–H": 1.02, "C–H": 1.08, "C–N": 1.31, "Cd–N": 2.26, "H–Cl": 2.28, "Cd–Cl": 2.44}, "neighbours": {"Cd": "3 N (1 at 2.26, 1 at 2.38 and 1 at 2.42 Å) and 2 Cl at 2.44 and 2.47 Å [distorted CdN₃Cl₂ square pyramid]", "C1 and C4": "2 N at 1.31 to 1.33 Å (124 to 125° apart) and 1 C at 1.48 Å", "C2 and C12": "1 H at 1.09 Å, 1 N at 1.33 Å and 1 C at 1.39 Å (N–C–C 123°)", "C3": "3 N (1 at 1.33, 1 at 1.35 and 1 at 1.36 Å)", "C5 and C7": "1 N at 1.34 Å and 2 C at 1.39 to 1.48 Å", "C6, C8, C9, C10, C11 and C13": "1 H at 1.08 Å and 2 C at 1.39 Å (C–C–C 118 to 119°)", "N1 and N4": "2 C at 1.31 to 1.36 Å (115° apart)", "N2, N3 and N6": "2 C at 1.33 to 1.34 Å (117 to 119° apart) and 1 Cd at 2.26 to 2.42 Å", "N5": "2 H at 1.02 Å (120° apart) and 1 C at 1.33 Å", "H1, H3, H4, H6, H7, H8, H9 and H10": "1 C at 1.08 to 1.09 Å", "H2": "1 N at 1.02 Å, facing 1 N at 2.07 Å (N–H···N 170°)", "H5": "1 N at 1.02 Å, facing 1 Cl at 2.28 Å (N–H···Cl 171°)", "Cl1": "1 Cd at 2.44 Å", "Cl2": "1 H at 2.28 Å (bonded to another atom) and 1 Cd at 2.47 Å"}, "lowest_mixture_of_other_formulas": [{"formula": "Cd(NH3)2Cl2", "space_group": "C2/m", "share_of_atoms": 0.344, "formation_energy_eV_per_atom": -0.738, "structure_is_from": "the Materials Project"}, {"formula": "C", "share_of_atoms": 0.344}, {"formula": "C3H6N6", "space_group": "P2_1/c", "share_of_atoms": 0.312, "formation_energy_eV_per_atom": -0.23}], "energy_above_that_mixture_meV_per_atom": 182}, "structure": {"cell": {"a": 8.69, "b": 9.081, "c": 10.26, "alpha": 83.24, "beta": 63.96, "gamma": 81.99}, "sites": [["Cd", "2i", 0.2131, 0.3897, 0.2879], ["C", "2i", 0.0669, 0.4551, 0.8167], ["C", "2i", 0.0908, 0.8344, 0.6573], ["C", "2i", 0.0936, 0.2197, 0.9064], ["C", "2i", 0.1021, 0.7136, 0.1847], ["C", "2i", 0.1214, 0.6075, 0.7735], ["C", "2i", 0.2149, 0.8894, 0.6843], ["C", "2i", 0.2273, 0.7454, 0.2371], ["C", "2i", 0.2476, 0.6527, 0.8043], ["C", "2i", 0.2647, 0.8893, 0.2358], ["C", "2i", 0.2934, 0.797, 0.7599], ["C", "2i", 0.3785, 0.9116, 0.2914], ["C", "2i", 0.4084, 0.6489, 0.3425], ["C", "2i", 0.453, 0.7893, 0.3449], ["N", "2i", 0.0315, 0.8214, 0.1236], ["N", "2i", 0.0432, 0.6976, 0.7021], ["N", "2i", 0.0637, 0.573, 0.2087], ["N", "2i", 0.1509, 0.3567, 0.8726], ["N", "2i", 0.1695, 0.1198, 0.9702], ["N", "2i", 0.2977, 0.6272, 0.2911], ["H", "2i", 0.0272, 0.9022, 0.5972], ["H", "2i", 0.1263, 0.0178, 1.0093], ["H", "2i", 0.205, 0.982, 0.1927], ["H", "2i", 0.2474, 1.0021, 0.6453], ["H", "2i", 0.2588, 0.1553, 0.9957], ["H", "2i", 0.3061, 0.5764, 0.8631], ["H", "2i", 0.3891, 0.8344, 0.7858], ["H", "2i", 0.4057, 1.0238, 0.2935], ["H", "2i", 0.4619, 0.5499, 0.3846], ["H", "2i", 0.4574, 0.2, 0.6102], ["Cl", "2i", 0.2354, 0.2591, 0.5018], ["Cl", "2i", 0.4255, 0.2597, 0.0727]], "relaxed_in": "r²SCAN+rVV10", "before_relaxation": {"source": "a measured one from the Crystallography Open Database", "space_group": "P-1", "cell": {"a": 8.875, "b": 9.201, "c": 10.268, "alpha": 82.52, "beta": 65.64, "gamma": 82.8}, "sites": [["Cd", "2i", 0.2137, 0.3867, 0.288], ["C", "2i", 0.0629, 0.4584, 0.8162], ["C", "2i", 0.0864, 0.8366, 0.6595], ["C", "2i", 0.0883, 0.2254, 0.9063], ["C", "2i", 0.1044, 0.7081, 0.1848], ["C", "2i", 0.1177, 0.6097, 0.7727], ["C", "2i", 0.2127, 0.8874, 0.6822], ["C", "2i", 0.2318, 0.7398, 0.2343], ["C", "2i", 0.2455, 0.6526, 0.7995], ["C", "2i", 0.2714, 0.8806, 0.2307], ["C", "2i", 0.2923, 0.7947, 0.7544], ["C", "2i", 0.3859, 0.9019, 0.2847], ["C", "2i", 0.4108, 0.6446, 0.3398], ["C", "2i", 0.4571, 0.7822, 0.3394], ["N", "2i", 0.0354, 0.8157, 0.1236], ["N", "2i", 0.0378, 0.7008, 0.7038], ["N", "2i", 0.0652, 0.5692, 0.2109], ["N", "2i", 0.1444, 0.3615, 0.8736], ["N", "2i", 0.1636, 0.1265, 0.9695], ["N", "2i", 0.2999, 0.6218, 0.2893], ["H", "2i", 0.027, 0.9002, 0.6086], ["H", "2i", 0.1322, 0.0332, 0.993], ["H", "2i", 0.2264, 0.9664, 0.1864], ["H", "2i", 0.2415, 0.9868, 0.6449], ["H", "2i", 0.2468, 0.1506, 0.9905], ["H", "2i", 0.3033, 0.5864, 0.8502], ["H", "2i", 0.3814, 0.8304, 0.7691], ["H", "2i", 0.4194, 0.9989, 0.2835], ["H", "2i", 0.4555, 0.5567, 0.382], ["H", "2i", 0.463, 0.2104, 0.62], ["Cl", "2i", 0.2283, 0.2619, 0.5053], ["Cl", "2i", 0.4155, 0.2653, 0.0804]]}}, "measured": ["Measured at an unlisted temperature: a = 8.875 Å, b = 9.201 Å, c = 10.268 Å, α = 82.52°, β = 65.64° and γ = 82.80° (Cao and Shi, Acta Crystallographica E, 2011; COD 2230205). The relaxed volume is 4.8% smaller. In the measured cell, the relaxed fractional coordinates put every atom but H within 0.12 Å of its measured place, and every H within 0.26 Å. A measured place of H is often rough, above all where it was found with X-rays, which hardly see H and put it too near the atom that it is bonded to."], "notes_on_the_results": {"notes": ["DFT reaches this structure both by itself and after a learned potential has taken the relaxation's first steps. No distortion of lower symmetry was looked for, except any that an order of spins or orbitals brings, so the crystal may be unstable against one.", "The strongest bonds, judged by their lengths, form separate CdC₁₃N₆H₁₀Cl₂ groups, and the shortest contact between those is N–H at 2.07 Å. Between atoms other than H it is N–N at 3.08 Å.", "No moments survive from a start with parallel spins.", "The band gap is indirect, from a point near k = (−0.31, 0.23, 0.13) to the zone-boundary point k = (0.5, 0.5, 0). At their nearest, the two edges' k-points lie 0.25 Å⁻¹ apart. The least direct gap lies at a point near k = (0.41, 0.53, −0.07). Here k is in the reciprocal axes of the conventional cell."]}, "run_times": {"relaxation_and_ground_state": ["The learned potential PET-MAD, first guess at the structure, which DFT may not use (64 atoms): 40 s on 4 vCPUs (AMD EPYC).", "r²SCAN+rVV10 single point, 2 runs (64 atoms, 18 k-points, spin-polarised): 26 to 31 s each on 16 vCPUs (Intel Xeon).", "r²SCAN+rVV10 relaxation, 5 runs (64 atoms): from 11 s (18 k-points, 2 steps) to 65 s (12 k-points, 12 steps) on 16 vCPUs, summing to 2.9 min.", "r²SCAN+rVV10 single point with band energies, 3 runs (64 atoms, 18 k-points): from 18 s (bands at 69 k-points) to 32 s (bands at 30 k-points) on 16 vCPUs, summing to 73 s.", "Together these used 83 vCPU-minutes."]}}